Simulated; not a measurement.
{"formula": "Hf6TiSb2", "space_group": "P-62m", "property": "relaxed structure and formation energy", "method": {"name": "r²SCAN", "program": "dft", "known_error": "On compounds other than oxides and halides in our tests, it missed measured formation enthalpies by 0.06 eV per atom and volumes by 1.6% on average. Its competing phases and elements may have used any of our builds. Put on one zero, their energies agreed within 0.13 meV per atom in nine of ten, but about one magnetic run in fifty ended in another state."}, "notes": ["A learned potential took the relaxation's first steps, and DFT finished it. No distortion of lower symmetry was looked for, except any that an order of spins or orbitals brings, so the crystal may be unstable against one.", "The values with spin–orbit coupling rest on a further run, with no atom moved. All the others leave it out.", "The hull is built from a list of measured and predicted phases of these elements, in the same method. Most of those were relaxed by a learned potential and then loosely by DFT, which in a few left the potential's cell as it was.", "In our tests the cohesive energies of 22 transition metals missed by 0.4 eV per atom on average, and a compound carries its elements' errors in proportion.", "The states at the Fermi level are averaged over about 0.1 eV.", "A label such as Hf1 counts that element's sites, in the structure's order.", "The formation energy is relative to hcp Hf, ω-Ti (lower in r²SCAN than its usual form) and rhombohedral Sb.", "Our list of phases has no other structure of this formula, so none was compared."], "structure": {"cell": {"a": 7.623, "c": 3.861}, "sites": [["Hf", "3f", 0.3972, 0, 0], ["Hf", "3g", 0.7564, 0, 0.5], ["Ti", "1a", 0, 0, 0], ["Sb", "2d", "1/3", "2/3", 0.5]], "relaxed_in": "r²SCAN", "before_relaxation": {"source": "a calculated one from the Alexandria database", "space_group": "P-62m", "cell": {"a": 7.663, "c": 3.852}, "sites": [["Hf", "3f", 0.3962, 0, 0], ["Hf", "3g", 0.7554, 0, 0.5], ["Ti", "1a", 0, 0, 0], ["Sb", "2d", "1/3", "2/3", 0.5]]}}, "values": {"formation_energy_eV_per_atom": -0.354, "energy_above_hull_meV_per_atom": 42, "cohesive_energy_eV_per_atom": 5.68, "band_gap_eV": 0.0, "states_at_fermi_level_per_eV_per_atom": 0.34, "unenhanced_sommerfeld_coefficient_mJ_per_K2_per_mol_of_atoms": 0.79, "density_g_per_cm3": 11.64, "volume_Å3_per_atom": 21.59, "magnetic_order": "none", "formation_energy_with_spin_orbit_eV_per_atom": -0.357, "band_gap_with_spin_orbit_eV": 0.0, "states_at_fermi_level_with_spin_orbit_per_eV_per_atom": 0.34, "dimensions_of_bonding": 3, "is_polar": false, "nearest_neighbours_Å": {"Hf–Ti": 2.68, "Hf–Sb": 2.94}, "neighbours": {"Hf1": "1 Ti at 3.03 Å, 4 Sb at 3.03 Å and 6 Hf (4 at 3.27 and 2 at 3.35 Å)", "Hf2": "2 Ti at 2.68 Å, 2 Sb at 2.94 Å and 8 Hf (2 at 3.22, 4 at 3.27 and 2 at 3.35 Å)", "Ti": "9 Hf (6 at 2.68 and 3 at 3.03 Å) [tricapped trigonal prism]", "Sb": "9 Hf (3 at 2.94 and 6 at 3.03 Å)"}, "shortest_distances_of_other_pairs_Å": {"Ti–Ti": 3.86, "Sb–Sb": 3.86}, "lowest_mixture_of_other_formulas": [{"formula": "Hf3Sb", "space_group": "I-4", "share_of_atoms": 0.667, "formation_energy_eV_per_atom": -0.439, "structure_is_from": "the Materials Project"}, {"formula": "HfTi2Sb", "space_group": "Cmcm", "share_of_atoms": 0.222, "formation_energy_eV_per_atom": -0.467, "structure_is_from": "Alexandria"}, {"formula": "Hf", "share_of_atoms": 0.111}], "energy_above_that_mixture_meV_per_atom": 42}, "notes_on_the_results": {"notes": ["No lower state came from starting with parallel or opposed spins."]}, "run_times": {"relaxation_and_ground_state": ["The learned potential PET-MAD, first guess at the structure, which DFT may not use (9 atoms): 9 s on 4 vCPUs (AMD EPYC).", "r²SCAN single point, 9 runs (9 atoms): from 9 s (225 k-points, light settings) to 50 s (637 k-points) on 4 vCPUs, summing to 4.6 min.", "r²SCAN single point, 3 runs (18 atoms, spin-polarised, light settings): from 23 s (5×5×5 k-mesh) to 74 s (180 k-points) on 16 vCPUs (Intel Xeon), summing to 2.6 min.", "r²SCAN relaxation (9 atoms, 250 k-points, 6 steps): 67 s on 4 vCPUs (Intel Xeon).", "r²SCAN single point with band energies (9 atoms, 250 k-points, bands at 128 k-points): 18 s on 16 vCPUs (Intel Xeon).", "r²SCAN single point with density of states (9 atoms, 128 k-points, 1,024-point k-mesh for the density of states): 45 s on 4 vCPUs (Intel Xeon).", "r²SCAN+SOC single point with density of states (9 atoms, 128 k-points, 1,024-point k-mesh for the density of states): 29 s on 16 vCPUs (Intel Xeon).", "Together these used 81 vCPU-minutes."]}}